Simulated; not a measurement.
{"formula": "WO3", "space_group": "Pm-3m", "property": "core-level shift in X-ray photoemission", "of": {"line": "O 1s", "reference": "IrO₂, in space group 136"}, "method": {"name": "r²SCAN without spin–orbit coupling, with a core electron taken out of one atom in a supercell of 64 atoms, and the valence electrons relaxed (ΔSCF). Our own script subtracts the reference crystal's result", "program": "VASP 6.6.1, with our DFT code and pydefect 0.10.1 for a charged supercell's images", "known_error": "In our tests on 16 lines of oxides with a gap, 11 shifts were 0.4 to 1.5 eV above the measured ones, by 1.1 on average, and the others, which were Ti's and those of the narrow-gap Bi₂O₂Se, were up to 0.8 below them."}, "notes": ["The hole leaves the supercell charged. The screening part includes a correction of +0.28 eV for its periodic images, with the electrons' permittivity of 7.8 that our DFT code gives in r²SCAN.", "Counted from the valence band's top, as the known error's measurements of such crystals are too, a shift tells as much of that top as of the atom's charge. Counted from the Fermi level, as most spectra are, the line would lie higher by up to that top's real distance from the conduction band. The top is r²SCAN's, whose error differs between kinds of state, so a small shift between two crystals with unlike tops may be the functional's.", "A positive shift is a higher binding energy than the reference's. The initial-state part is from the level's depth in the ground state, and the screening part is positive where the hole is screened less well than in the reference. Satellites, vibrations and surfaces are left out.", "The level's depth is from the crystal's own cell, and the screening part from two runs of the supercell with the same settings, with the hole and without. There the hole's atom is a species of its own, and the others may have softer PAW files.", "The reference was calculated at its measured structure.", "The remaining notes are on the crystal's structure and ground state.", "With spin–orbit coupling a gap in r²SCAN is usually too narrow, so it needn't be nearer the real one than the gap without."], "caution": "The crystal's structure or ground state is in some doubt; see the notes after the results.", "structure": {"cell": {"a": 3.796}, "sites": [["W", "1a", 0, 0, 0], ["O", "3d", 0.5, 0, 0]], "relaxed_in": "r²SCAN", "starting_structure": "a calculated one from the Materials Project"}, "values": {"binding_energy_from_the_valence_band_top_eV": 528.04, "binding_energy_shift_eV": -1.96, "initial_state_part_eV": -2.82, "screening_part_eV": 0.87, "counted_from": "the valence band's top", "reference_counted_from": "the Fermi level"}, "ground_state": {"method": "r²SCAN", "program": "our DFT code", "energy_above_hull_meV_per_atom": 45, "magnetic_order": "none"}, "notes_on_the_results": {"notes": ["The remaining notes are on the crystal's structure and ground state.", "The crystal lies 45 meV per atom above another structure of this formula, a measured one (COD 2106293) in space group P-1.", "At its size, the gap in r²SCAN is typically 20 to 40% too narrow, by our tests, and can be under half the real one."]}, "run_times": {"this_property": ["Our DFT code, r²SCAN DFPT permittivity and Born charges with their ground state (4 atoms, 9×9×9 k-mesh, further k-points of its own for the field's response): 17 s on 4 vCPUs (AMD EPYC).", "pydefect, image-charge correction: 2 s on 4 vCPUs (AMD EPYC).", "Its runs, timed or not, include those on its reference."]}}